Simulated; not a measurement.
{"material": "amorphous SiO₂/largely crystalline HfO₂ with an oxide layer of 75% Ge and 25% Po", "family": "dipole layers between amorphous silica and largely crystalline hafnia", "design": {"dopant": "Po", "codopant": "Ge", "share": 75}, "added_cations_1e14_per_cm2": {"Ge": 5.44, "Po": 1.81}, "method": "Learned potentials made this structure. NEP89 quenched the two films, and PET-MAD relaxed them, and then, with every mass set to 25 u, melted the middle of the stack at 5000 K, held it at 3200 K for 4.5 ps, cooled it to 1400 K in 9 ps and then to 100 K, and relaxed it. r²SCAN at 500 eV (PAW, Γ point, dipole correction) then relaxed it for up to 12 steps, towards 0.12 eV/Å. Atoms tagged 0 stayed where the potentials put them, and those tagged 2 moved as one body. The undoped stacks' and crystalline oxides' values were calculated beforehand in the DFT code, with the same PAW files. A threshold shift is the vacuum step of a blank, which is the same stack with a layer of HfO₂, less this stack's.", "check_against_measurements": "This method missed its check: for six elements, differences between mean shifts were 0.32 V off, where 0.25 was allowed and predicting no change gives 0.44. That supports a large change's direction, and not its size. The other quantities are unchecked. No measured shift was compared for Ge. No measured shift was compared for Po.", "limits": "There is no silicon channel, gate metal or fixed charge, and the layer was put at the interface by hand. The potentials have no explicit long-range electrostatics. PET-MAD's energies favour large dipoles more than r²SCAN's do, so it probably exaggerates differences between layers. The slab's free faces can set its gap. The melt's height is fixed by an assumed volume for each oxide, which the added thickness mostly repeats.", "note": "This is one small glass. Its step scatters from glass to glass by 0.6 to 1.2 V, depending on the layer, so only the mean of many is a prediction. A state's shares are as the DFT code divides it among the atoms, and another division would give other shares.", "zero_of_the_shifts": "The blank only adds HfO₂ to HfO₂, which should shift nothing, yet its vacuum step lies 0.26 ± 0.05 V from that of the stack with no layer, for an unknown cause. So the zero of these shifts is unsure by about that much, and those from the blank were mostly more negative than the measured ones.", "threshold_shift_of_all_cells_V": {"mean": -0.609, "standard_error": 0.074, "cells": 126, "mean_from_the_stack_with_no_layer": -0.348}, "r2SCAN": {"vacuum_step_hafnia_less_silica_eV": -1.502, "slab_gap_eV": 3.753, "highest_filled_state_shares": {"Si": 0.02, "O": 0.95, "Hf": 0.01, "Po": 0.0, "Ge": 0.02}, "lowest_empty_state_shares": {"Si": 0.01, "O": 0.47, "Hf": 0.08, "Po": 0.42, "Ge": 0.02}, "threshold_shift_V": -0.639, "largest_force_left_eV_per_angstrom": 0.014, "dopants": {"Ge": {"effective_coordination_number": 4.29, "oxygen_bond_angstrom": 1.771, "share_of_its_oxygens_on_Si": 0.32, "share_of_its_oxygens_on_Hf": 0.5}, "Po": {"effective_coordination_number": 3.54, "oxygen_bond_angstrom": 2.05, "share_of_its_oxygens_on_Si": 0.38, "share_of_its_oxygens_on_Hf": 0.62}}, "Si_O_Si_bridges": 41, "oxygens_on_one_Si": 14, "O_O_bonds": 0}, "structure_from_the_learned_potentials": {"cell_angstrom": [10.5, 10.5, 29.0], "elements": "Si Si O O O Si O Si Si O O Si O O Si O O O O O O Si O O Si Si Si Si O O O Si O O O O Si O Si O O O O O Si O O O Si O O Si O Si O O Si O O O Si O Si O O O O O Si O Si O Hf O Hf O O O O O O O O O Hf Hf Hf Hf O O O O O O O Hf Hf Hf O O O O O Hf Hf O O O O Hf O Hf O O O Hf O Hf Hf O Hf O O Hf O O O O Hf Hf Hf O Hf O O O O O Hf O Hf O O O O O O O O O Po O Ge O O Ge O O O Po O Ge O Ge Ge O O Ge", "tags": "110100111011100001001011010000100110001000000011011111000101111100111011111111111121212121222112112221222221222212122122121212212121112121111222111111111111111111111111", "positions_angstrom": [[8.269, 3.642, 12.943], [5.784, 7.602, 9.396], [6.332, 1.3, 5.039], [1.439, 8.795, 14.395], [5.314, 8.679, 8.246], [4.929, 1.329, 5.893], [3.81, 2.61, 9.976], [7.206, 3.698, 10.151], [3.988, 1.236, 13.689], [9.841, 3.925, 6.766], [5.709, 4.32, 10.055], [8.309, 1.298, 11.213], [0.957, 3.403, 11.412], [1.359, 10.039, 5.286], [8.41, 9.022, 7.233], [3.289, 8.158, 5.466], [5.456, 6.79, 6.262], [7.945, 4.302, 11.462], [3.045, 9.826, 7.478], [9.927, 9.384, 6.804], [4.336, 7.222, 10.006], [8.284, 3.799, 7.228], [1.808, 1.131, 10.471], [8.015, 7.162, 18.064], [10.483, 0.13, 5.931], [0.532, 7.498, 10.972], [7.74, 1.018, 5.813], [6.879, 6.454, 6.957], [4.402, 2.863, 5.973], [0.426, 1.409, 6.801], [9.785, 1.472, 10.546], [3.821, 6.833, 6.245], [3.861, 0.31, 5.202], [4.64, 4.639, 14.21], [1.929, 4.95, 13.744], [8.003, 7.577, 6.628], [0.567, 2.962, 7.192], [3.082, 6.84, 7.723], [0.649, 2.3, 10.283], [7.867, 2.301, 6.8], [8.279, 9.181, 8.825], [9.19, 0.723, 5.06], [6.716, 6.516, 8.576], [3.444, 5.372, 5.618], [4.472, 10.071, 8.252], [1.948, 3.514, 6.618], [8.365, 2.013, 12.668], [4.148, 0.003, 9.761], [2.856, 9.693, 5.848], [9.712, 4.188, 13.442], [7.168, 2.07, 10.338], [2.957, 6.619, 9.346], [6.756, 8.087, 10.596], [8.392, 6.64, 16.487], [8.104, 3.951, 8.819], [0.556, 2.949, 8.81], [3.469, 4.04, 6.568], [1.366, 8.737, 11.612], [7.447, 10.14, 6.595], [3.804, 7.871, 15.287], [4.162, 4.124, 9.629], [3.962, 0.959, 12.092], [2.792, 9.136, 15.25], [0.397, 6.182, 11.86], [3.98, 4.497, 8.073], [5.157, 0.792, 7.426], [3.022, 5.163, 10.144], [8.012, 10.223, 11.225], [3.438, 1.182, 10.589], [7.414, 4.981, 6.532], [8.182, 8.85, 10.39], [9.508, 7.986, 10.699], [9.232, 9.862, 15.207], [2.409, 5.216, 20.206], [0.735, 6.266, 19.861], [2.484, 7.763, 20.338], [0.661, 7.799, 18.437], [2.899, 2.388, 13.958], [6.105, 3.36, 16.402], [5.898, 5.251, 20.185], [2.631, 3.792, 16.327], [9.631, 10.463, 19.745], [2.406, 9.537, 23.952], [7.139, 1.937, 18.172], [2.404, 2.853, 22.427], [0.64, 1.299, 19.894], [5.903, 8.102, 22.433], [4.091, 6.23, 19.897], [4.154, 6.698, 21.947], [5.883, 8.506, 17.158], [9.405, 9.533, 23.957], [7.654, 9.22, 22.14], [2.403, 1.477, 23.899], [9.46, 5.288, 19.982], [4.162, 4.702, 18.538], [4.156, 0.188, 23.524], [2.55, 3.607, 18.319], [9.334, 8.797, 18.467], [2.404, 6.727, 23.902], [0.654, 9.22, 22.137], [0.657, 6.7, 21.946], [9.243, 7.838, 20.287], [0.654, 3.97, 22.134], [5.904, 2.854, 22.427], [7.655, 0.186, 23.525], [2.402, 4.285, 23.954], [7.652, 6.7, 21.946], [7.537, 9.816, 18.532], [4.153, 1.449, 21.943], [7.655, 5.437, 23.526], [0.657, 1.448, 21.941], [9.404, 2.853, 22.427], [0.834, 4.667, 18.42], [5.906, 4.282, 23.956], [5.918, 7.788, 20.061], [4.154, 5.437, 23.528], [7.656, 1.449, 21.942], [7.674, 6.229, 19.867], [0.655, 5.436, 23.525], [9.405, 6.724, 23.9], [2.429, 8.902, 18.595], [4.155, 3.971, 22.139], [2.194, 10.471, 19.853], [9.404, 8.103, 22.431], [7.56, 4.671, 18.437], [4.157, 9.223, 22.136], [9.404, 1.473, 23.896], [4.252, 2.178, 18.272], [2.405, 8.103, 22.43], [4.134, 1.03, 19.883], [0.655, 0.188, 23.523], [5.96, 0.008, 20.237], [5.861, 3.657, 18.681], [0.261, 0.84, 14.978], [5.904, 9.531, 23.961], [3.66, 7.281, 18.117], [9.405, 4.283, 23.954], [2.404, 2.512, 20.235], [7.736, 1.017, 19.818], [7.692, 0.496, 15.416], [9.44, 4.081, 18.104], [5.905, 1.471, 23.894], [7.655, 3.971, 22.137], [5.902, 6.722, 23.902], [7.291, 6.208, 15.399], [1.276, 1.811, 17.956], [9.629, 9.6, 13.275], [5.182, 5.667, 16.532], [3.458, 10.348, 14.374], [9.047, 8.1, 16.112], [6.054, 1.281, 16.28], [5.892, 2.521, 20.347], [6.123, 4.79, 15.207], [5.439, 1.561, 14.277], [10.029, 10.282, 17.125], [5.918, 9.147, 18.895], [9.524, 2.623, 16.774], [4.287, 9.848, 18.67], [1.482, 7.201, 9.677], [1.008, 10.201, 12.952], [7.163, 3.955, 14.024], [0.192, 1.383, 16.636], [2.368, 9.59, 16.716], [3.076, 4.008, 14.669], [0.663, 4.65, 12.612], [9.414, 2.514, 20.062], [9.471, 5.489, 16.71], [4.72, 7.301, 16.666]]}, "structure_after_r2SCAN": {"cell_angstrom": [10.5, 10.5, 29.0], "elements": "Si Si O O O Si O Si Si O O Si O O Si O O O O O O Si O O Si Si Si Si O O O Si O O O O Si O Si O O O O O Si O O O Si O O Si O Si O O Si O O O Si O Si O O O O O Si O Si O Hf O Hf O O O O O O O O O Hf Hf Hf Hf O O O O O O O Hf Hf Hf O O O O O Hf Hf O O O O Hf O Hf O O O Hf O Hf Hf O Hf O O Hf O O O O Hf Hf Hf O Hf O O O O O Hf O Hf O O O O O O O O O Po O Ge O O Ge O O O Po O Ge O Ge Ge O O Ge", "tags": "110100111011100001001011010000100110001000000011011111000101111100111011111111111121212121222112112221222221222212122122121212212121112121111222111111111111111111111111", "positions_angstrom": [[8.186, 3.621, 12.956], [5.785, 7.6, 9.394], [6.332, 1.3, 5.039], [1.282, 8.764, 14.478], [5.314, 8.679, 8.246], [4.929, 1.329, 5.893], [3.789, 2.619, 10.023], [7.186, 3.69, 10.136], [3.879, 1.177, 13.736], [9.841, 3.925, 6.766], [5.697, 4.32, 10.038], [8.277, 1.3, 11.21], [0.929, 3.412, 11.421], [1.359, 10.039, 5.286], [8.41, 9.022, 7.233], [3.289, 8.158, 5.466], [5.456, 6.79, 6.262], [7.895, 4.282, 11.468], [3.045, 9.826, 7.478], [9.927, 9.384, 6.804], [4.34, 7.219, 10.005], [8.284, 3.799, 7.228], [1.777, 1.134, 10.475], [7.908, 7.078, 18.113], [10.483, 0.13, 5.931], [0.528, 7.494, 11.002], [7.74, 1.018, 5.813], [6.879, 6.454, 6.957], [4.402, 2.863, 5.973], [0.426, 1.409, 6.801], [9.763, 1.495, 10.575], [3.821, 6.833, 6.245], [3.861, 0.31, 5.202], [4.538, 4.536, 14.257], [1.824, 4.895, 13.811], [8.003, 7.577, 6.628], [0.567, 2.962, 7.192], [3.082, 6.84, 7.723], [0.63, 2.306, 10.289], [7.867, 2.301, 6.8], [8.279, 9.181, 8.825], [9.19, 0.723, 5.06], [6.716, 6.516, 8.576], [3.444, 5.372, 5.618], [4.472, 10.071, 8.252], [1.948, 3.514, 6.618], [8.286, 1.994, 12.676], [4.132, 0.021, 9.758], [2.856, 9.693, 5.848], [9.631, 4.171, 13.442], [7.145, 2.062, 10.316], [2.956, 6.628, 9.348], [6.756, 8.084, 10.594], [8.287, 6.57, 16.533], [8.104, 3.951, 8.819], [0.556, 2.949, 8.81], [3.469, 4.04, 6.568], [1.324, 8.722, 11.707], [7.447, 10.14, 6.595], [3.678, 7.831, 15.334], [4.146, 4.122, 9.632], [3.865, 0.933, 12.13], [2.66, 9.09, 15.302], [0.37, 6.167, 11.876], [3.98, 4.497, 8.073], [5.157, 0.792, 7.426], [3.014, 5.17, 10.142], [8.01, 10.221, 11.213], [3.404, 1.179, 10.607], [7.414, 4.981, 6.532], [8.181, 8.845, 10.388], [9.508, 7.991, 10.708], [9.134, 9.799, 15.271], [2.329, 5.107, 20.243], [0.656, 6.181, 19.917], [2.39, 7.656, 20.389], [0.56, 7.724, 18.501], [2.78, 2.318, 14.034], [6.024, 3.306, 16.448], [5.805, 5.153, 20.259], [2.532, 3.74, 16.393], [9.545, 10.376, 19.789], [2.31, 9.42, 24.018], [7.021, 1.841, 18.232], [2.308, 2.735, 22.492], [0.538, 1.22, 19.964], [5.807, 7.984, 22.498], [4.009, 6.144, 19.951], [4.058, 6.581, 22.012], [5.768, 8.462, 17.2], [9.309, 9.416, 24.023], [7.558, 9.103, 22.205], [2.307, 1.359, 23.965], [9.378, 5.199, 20.043], [4.089, 4.643, 18.567], [4.06, 0.07, 23.59], [2.462, 3.558, 18.396], [9.235, 8.711, 18.529], [2.308, 6.61, 23.968], [0.558, 9.103, 22.202], [0.561, 6.582, 22.011], [9.135, 7.745, 20.344], [0.558, 3.853, 22.2], [5.808, 2.736, 22.492], [7.559, 0.069, 23.591], [2.306, 4.168, 24.019], [7.556, 6.583, 22.012], [7.443, 9.726, 18.609], [4.057, 1.332, 22.008], [7.559, 5.319, 23.591], [0.561, 1.331, 22.007], [9.308, 2.735, 22.492], [0.747, 4.631, 18.456], [5.81, 4.164, 24.022], [5.815, 7.692, 20.104], [4.058, 5.319, 23.593], [7.56, 1.331, 22.008], [7.584, 6.136, 19.931], [0.559, 5.319, 23.59], [9.309, 6.606, 23.965], [2.322, 8.821, 18.653], [4.059, 3.854, 22.204], [2.078, 10.38, 19.906], [9.308, 7.985, 22.496], [7.473, 4.584, 18.516], [4.061, 9.106, 22.201], [9.308, 1.355, 23.961], [4.156, 2.099, 18.332], [2.309, 7.986, 22.495], [4.026, 0.947, 19.945], [0.559, 0.07, 23.588], [5.858, -0.082, 20.298], [5.772, 3.575, 18.751], [0.168, 0.794, 15.045], [5.808, 9.413, 24.026], [3.562, 7.212, 18.165], [9.309, 4.166, 24.02], [2.311, 2.42, 20.3], [7.634, 0.925, 19.884], [7.602, 0.44, 15.504], [9.357, 4.022, 18.163], [5.809, 1.354, 23.96], [7.559, 3.854, 22.202], [5.806, 6.605, 23.967], [7.204, 6.14, 15.427], [1.178, 1.757, 18.027], [9.516, 9.59, 13.329], [5.086, 5.632, 16.547], [3.297, 10.289, 14.385], [8.942, 8.031, 16.16], [5.973, 1.242, 16.337], [5.795, 2.425, 20.409], [6.026, 4.729, 15.24], [5.319, 1.47, 14.356], [9.94, 10.203, 17.18], [5.815, 9.066, 18.953], [9.401, 2.521, 16.882], [4.178, 9.765, 18.749], [1.496, 7.225, 9.714], [0.891, 10.148, 13.037], [7.065, 3.911, 14.032], [0.096, 1.311, 16.711], [2.276, 9.55, 16.781], [2.966, 3.942, 14.733], [0.592, 4.633, 12.633], [9.312, 2.42, 20.149], [9.357, 5.41, 16.763], [4.609, 7.256, 16.704]]}, "run_times": ["melt and quench of 2 cells with the learned potential PET-MAD, 64 runs (168 atoms): 3,401 to 5,595 s each on 4 vCPUs (AMD EPYC, Intel Xeon).", "r²SCAN relaxation, 128 runs (168 atoms): 415 to 2,333 s each on 16 vCPUs (AMD EPYC, Intel Xeon).", "HSE06 single point, 4 runs (168 atoms): 967 to 1,011 s each on 16 vCPUs (AMD EPYC)."]}